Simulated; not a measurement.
{"formula": "K2Hg2NiBr8", "space_group": "C2/m", "property": "band gap", "method": {"name": "HSE06, without phonons or spin–orbit coupling, but for the values that name the coupling", "program": "dft", "known_error": "In our tests on 44 magnetic insulators of 3d metals, HSE06 missed the measured gap, mostly an edge of absorption, by 0.7 eV on average, and was usually too wide."}, "notes": ["Those differ slightly, which adds to the error of any difference between the runs, and can by itself fail a check.", "Whether the gap is direct is judged in the zone of the magnetic cell, which is twice as large as the crystal's primitive cell and folds its bands.", "Excitations within a partly filled d shell can absorb light far below this gap.", "That is with the moments along c, and is only an estimate, since a magnet's band edges may be other states in the two methods.", "The remaining notes are on the crystal's structure and ground state.", "r²SCAN+U+rVV10 can choose the wrong magnetic order, or give one to a crystal that really has none."], "structure": {"cell": {"a": 11.777, "b": 7.189, "c": 9.438, "beta": 105.88}, "sites": [["K", "4i", 0.4051, 0, 0.1721], ["Hg", "4i", 0.1395, 0, 0.3871], ["Ni", "2a", 0, 0, 0], ["Br", "4i", 0.0792, 0, 0.7199], ["Br", "4i", 0.3543, 0, 0.5067], ["Br", "8j", 0.1429, 0.2424, 0.1253]], "relaxed_in": "r²SCAN+U+rVV10 (U = 2.4 eV on Ni)", "starting_structure": "a calculated one, made by putting other elements into a structure from the Materials Project or the Crystallography Open Database and relaxing it with the learned potential PET-OMat"}, "values": {"band_gap_eV": 2.75, "gap_type": "direct", "least_direct_gap_eV": 2.75, "band_gap_with_spin_orbit_eV": 2.74, "sizes_of_the_largest_moments_within_atomic_spheres_μB": {"Ni": 1.66}}, "ground_state": {"method": "r²SCAN+U+rVV10", "program": "dft", "energy_above_hull_meV_per_atom": 41, "band_gap_eV": 1.99, "band_gap_with_spin_orbit_eV": 1.98, "magnetic_order": "antiferromagnetic"}, "notes_on_the_results": {"notes": ["The gap with spin–orbit coupling is HSE06's, less the 0.01 eV that the coupling takes from the gap in r²SCAN+U+rVV10 on this structure."]}, "run_times": {"this_property": ["HSE06 single point with band energies (26 atoms, 12 k-points, bands at 8 k-points, spin-polarised): 2.1 min on 32 vCPUs (Intel Xeon).", "PBEsol+U single point (26 atoms, 4 k-points, spin-polarised): 19 s on 4 vCPUs (Intel Xeon).", "PBEsol+U single point (26 atoms, 4 k-points, spin-polarised): 6 s on 16 vCPUs (Intel Xeon).", "HSE06 single point with band energies, 2 runs (26 atoms, 12 k-points, bands at 8 k-points, spin-polarised): 22 to 34 min each on 32 vCPUs (Intel Xeon).", "PBEsol+U search for the lowest filling of the orbitals (26 atoms, 4 k-points, spin-polarised, light settings): 17 s on 4 vCPUs (Intel Xeon).", "Together these used 31 vCPU-hours."]}}